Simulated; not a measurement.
{"formula": "Ba(ClO4)2·3H2O", "space_group": "P6_3/m", "property": "band gap under pressure", "method": {"name": "r²SCAN, from cells of slightly less and more volume with the shape and atoms relaxed, at 0 K", "program": "dft", "known_error": "In our tests of r²SCAN on nine mostly stiff crystals without moments, the gap's dE/d ln V was on average 1.0 eV from the measured one and its dE/dP 7 meV per GPa, though a soft crystal's error per GPa can be many times that."}, "notes": ["The remaining notes are on the crystal's structure and ground state.", "The gap in r²SCAN is typically 20 to 30% too narrow, by our tests."], "structure": {"cell": {"a": 7.257, "c": 9.651}, "sites": [["Ba", "2b", 0, 0, 0], ["H", "6h", 0.0427, 0.3108, 0.25], ["H", "6h", 0.3991, 0.2004, 0.25], ["Cl", "4f", "1/3", "2/3", 0.0329], ["O", "4f", "1/3", "2/3", 0.6167], ["O", "6h", 0.2541, 0.0831, 0.25], ["O", "12i", 0.1762, 0.718, 0.0833]], "relaxed_in": "r²SCAN", "starting_structure": "a measured one from the Crystallography Open Database"}, "values": {"gap_slope_with_pressure_meV_per_GPa": 123, "gap_slope_with_log_volume_eV": -3.38, "least_direct_gap_slope_with_log_volume_eV": -3.16, "hydrostatic_bulk_modulus_GPa": 27.6}, "ground_state": {"method": "r²SCAN", "program": "dft", "energy_above_hull_meV_per_atom": 47, "band_gap_eV": 6.44, "magnetic_order": "none"}, "notes_on_the_results": {"notes": ["With 2% less and more volume (steps of 0.02 in ln V), and the shape and atoms relaxed, the pressure changes by +0.58 and −0.52 GPa, which is a bulk modulus of 27.6 GPa. Each 1% of volume changes a by 0.35% and c by 0.30%.", "The r²SCAN gap changes by +67 meV when squeezed and by −68 meV when stretched, so dE/d ln V is −3.38 eV and dE/dP is 122.6 meV per GPa.", "The least direct gap changes by +62 meV when squeezed and by −64 meV when stretched, so its dE/d ln V is −3.16 eV and its dE/dP is 114.5 meV per GPa."]}, "run_times": {"this_property": ["r²SCAN relaxation in a fixed cell, 5 runs (40 atoms, 100 k-points): from 13 s (2 steps) to 25 s (7 steps) on 16 vCPUs (AMD EPYC), summing to 85 s.", "r²SCAN single point with band energies, 3 runs (40 atoms, 48 k-points, bands at 29 k-points): 11 to 13 s each on 16 vCPUs (AMD EPYC), summing to 36 s.", "Together these used 32 vCPU-minutes."]}}